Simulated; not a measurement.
{"guest": "Cu", "face": "CsCl-type RuSi(110)", "about": "Cu in place of Si, from the face inwards. That bears on whether it gathers at the face of a growing film of RuSi, or is buried in it. The face was cut from the crystal with a = 2.93 Å, with Ru and Si outermost.", "method": "Plane-wave PAW DFT in VASP 6.6.1, with its usual datasets at 450 eV. rev-vdW-DF2 made the structures, from the proposals of the learned potential PET-MAD. RPBE, BEEF-vdW and r²SCAN+rVV10 are single points on those, with all lengths scaled to each one's own lattice. The face is an ideal one, in a small cell with no other defect, and energies are electronic unless they say otherwise. The slab is Ru36Si36, 10.4 Å thick with its lowest 24 atoms held, in a cell of 0.73 nm² by 23.9 Å. Its k-mesh is 3×3 for structures and 4×4 shifted for energies, which are extrapolated from a Gaussian smearing of 0.2 eV, and have a dipole correction. The slab's runs have no spin, and each state was tested for a magnet from one start in rev-vdW-DF2. Against rev-vdW-DF2's, lengths are +0.6% in RPBE, +0.3% in BEEF-vdW, -0.6% in r²SCAN+rVV10. The guest is counted from solid Cu, and the atom that it replaces from solid Si, which needn't be in equilibrium with this compound.", "search": "One Si atom was replaced in each of 3 of its planes. At each site, PET-MAD relaxed 32 starts up to 1.5 Å off the site, and DFT the lowest one or two that stayed within 2.4 Å of it and left the other atoms on theirs. Any structure in which whole planes of the film had slid was set aside, even if lower, since these values are for the unfaulted film. The guest may be lower between the atoms, on top of the face, or where a neighbour has filled the site, none of which is sought here, and nor is any barrier.", "known_errors": ["Our check against measurements, mostly quoted ones, had only lone atoms in pure metals, with no halogen and only two on a lattice site. It added the interstitials' zero-point energies. For the deepest H's energy against the enthalpy of solution in the bulk, in 14 cases (H), rev-vdW-DF2 was off by a mean 0.11 eV (24% of their mean size), and by 21% in the changes between them, which met our mark. The first figure is 42% in RPBE, 52% in BEEF-vdW and 23% in r²SCAN+rVV10. For the face's state against the deepest, beside the enthalpy of segregation, in 15 cases (C, S, Si and H), rev-vdW-DF2 was off by a mean 0.29 eV (23% of their mean size), and by 56% in the changes between them, which missed our mark. The first figure is 25% in RPBE, 25% in BEEF-vdW and 30% in r²SCAN+rVV10. Those on a lattice site were off by 0.70 eV (50%) and 0.75 eV (79%), against measurements that we had marked beforehand as weak.", "In random samples, the differences between a case's states and tops moved by a mean 0.01 eV (1% of their mean size) and at most 0.10 eV, in 174 cases, with two more k-points each way in rev-vdW-DF2. Lone atoms' formation energies then moved by a mean 0.01 eV (1% of their mean size) and at most 0.14 eV, in 171 cases. The Bader charges' grid wasn't tested.", "Our DFT code, a second code with its own datasets, differed on the energies between states and tops by a mean 0.02 eV (1% of their mean size) and at most 0.14 eV, in 122 cases, and in r²SCAN+rVV10 by a mean 0.02 eV (1% of their mean size) and at most 0.15 eV, in 122 cases. It didn't repeat the formation energies.", "On lattice sites, a larger slab moved those differences in rev-vdW-DF2 by a mean 0.11 eV (13% of their mean size) and at most 0.53 eV, in 18 cases, and the formation energies by a mean 0.09 eV (5% of their mean size) and at most 0.59 eV, in 20 cases.", "Between the atoms, a larger slab moved those differences in rev-vdW-DF2 by a mean 0.08 eV (4% of their mean size) and at most 0.37 eV, in 9 cases, and the formation energies by a mean 0.05 eV (4% of their mean size) and at most 0.20 eV, in 9 cases.", "With three times the starts, on the same potential, 1 of 119 states and 1 of 15 tops were new or over 0.05 eV lower."], "sites": [{"site_under_the_outermost_atoms_Å": 0.0, "the_guest_lies": "in the site", "formation_energy_eV": {"rev-vdW-DF2": 1.42, "RPBE": 1.28, "BEEF-vdW": 1.24, "r²SCAN+rVV10": 1.52, "range": "0.28 eV, 21% of their mean size", "signs": "agree"}, "energy_over_that_at_4.2_Å_eV": {"rev-vdW-DF2": 0.01, "RPBE": -0.11, "BEEF-vdW": -0.11, "r²SCAN+rVV10": 0.08, "range": "0.19 eV, of values near zero", "signs": "differ"}, "in_rev-vdW-DF2": {"move_off_the_site_Å": 0.18, "height_over_the_clean_face's_outermost_atoms_Å": 0.18, "nearest_neighbours_Å": {"Ru": [2.64, 2.64, 2.65, 2.65, 2.82, 2.82], "Si": [2.75, 2.76, 3.07, 3.07]}, "bader_charge_e": 0.09, "largest_move_of_a_film_atom_Å": 0.18, "it_and_its_neighbours_Å": "Cu 0.00 0.00 0.18; Ru 2.52 -0.67 -0.19; Ru -2.52 0.67 -0.19; Ru 1.55 2.12 -0.19; Ru -1.55 -2.12 -0.19; Si 0.92 -2.59 -0.01; Si -0.92 2.59 -0.01; Ru 0.49 -1.39 -2.23; Ru -0.49 1.39 -2.23; Si -1.95 -0.68 -2.09; Si 1.95 0.68 -2.09"}}, {"site_under_the_outermost_atoms_Å": 2.1, "the_guest_lies": "in the site", "formation_energy_eV": {"rev-vdW-DF2": 1.61, "RPBE": 1.59, "BEEF-vdW": 1.56, "r²SCAN+rVV10": 1.65, "range": "0.09 eV, 6% of their mean size", "signs": "agree"}, "energy_over_that_at_4.2_Å_eV": {"rev-vdW-DF2": 0.21, "RPBE": 0.2, "BEEF-vdW": 0.22, "r²SCAN+rVV10": 0.22, "range": "0.02 eV, 9% of their mean size", "signs": "agree"}, "in_rev-vdW-DF2": {"move_off_the_site_Å": 0.05, "height_over_the_clean_face's_outermost_atoms_Å": -2.15, "nearest_neighbours_Å": {"Ru": [2.51, 2.51, 2.59, 2.59, 2.6, 2.6, 2.6, 2.6], "Si": [2.87, 2.87, 2.88, 2.89, 2.9, 2.9]}, "bader_charge_e": 0.16, "largest_move_of_a_film_atom_Å": 0.1, "it_and_its_neighbours_Å": "Cu 0.00 0.00 -2.15; Ru 0.49 -1.42 -0.14; Ru -0.49 1.42 -0.15; Ru -0.49 1.41 -4.27; Ru 0.49 -1.41 -4.27; Ru -2.50 0.70 -2.21; Ru 2.50 -0.71 -2.21; Ru 1.51 2.12 -2.21; Ru -1.51 -2.12 -2.21; Si 1.92 0.68 -4.18; Si -1.92 -0.68 -4.18; Si 0.96 -2.72 -2.11; Si -0.96 2.72 -2.11; Si -1.92 -0.67 -0.09; Si 1.92 0.67 -0.09"}}, {"site_under_the_outermost_atoms_Å": 4.2, "the_guest_lies": "in the site", "formation_energy_eV": {"rev-vdW-DF2": 1.4, "RPBE": 1.39, "BEEF-vdW": 1.34, "r²SCAN+rVV10": 1.43, "range": "0.09 eV, 6% of their mean size", "signs": "agree"}, "in_rev-vdW-DF2": {"move_off_the_site_Å": 0.04, "height_over_the_clean_face's_outermost_atoms_Å": -4.25, "nearest_neighbours_Å": {"Ru": [2.56, 2.57, 2.58, 2.58, 2.59, 2.59, 2.6, 2.6], "Si": [2.85, 2.85, 2.88, 2.88, 2.92, 2.92]}, "bader_charge_e": 0.15, "largest_move_of_a_film_atom_Å": 0.08, "it_and_its_neighbours_Å": "Cu 0.00 0.00 -4.25; Ru -0.49 1.42 -2.17; Ru 0.49 -1.42 -2.17; Ru 0.49 -1.41 -6.36; Ru -0.49 1.41 -6.36; Ru 2.50 -0.70 -4.24; Ru -2.50 0.70 -4.24; Ru -1.51 -2.12 -4.23; Ru 1.51 2.12 -4.23; Si -1.92 -0.68 -6.25; Si 1.92 0.68 -6.25; Si -0.96 2.71 -4.22; Si 0.96 -2.71 -4.22; Si 1.92 0.67 -2.15; Si -1.92 -0.67 -2.15"}}], "run_times": ["rev-vdW-DF2 single points on a crystal at several volumes in VASP, 3 runs (1 to 2 atoms): 370 to 406 s each on 16 vCPUs (AMD EPYC).", "RPBE single points on a crystal at several volumes in VASP, 3 runs (1 to 2 atoms): 23 to 31 s each on 16 vCPUs (AMD EPYC).", "BEEF-vdW single points on a crystal at several volumes in VASP, 3 runs (1 to 2 atoms): 333 to 431 s each on 16 vCPUs (AMD EPYC).", "r²SCAN+rVV10 single points on a crystal at several volumes in VASP, 3 runs (1 to 2 atoms): 81 to 367 s each on 16 vCPUs (AMD EPYC).", "a search with the learned potential PET-MAD, 4 runs (72 atoms): 49 to 67 s each on 16 vCPUs (AMD EPYC).", "rev-vdW-DF2 relaxation of a slab in VASP, with the learned potential PET-MAD choosing the steps, 5 runs (72 atoms): 910 to 1,341 s each on 16 vCPUs (AMD EPYC, Intel Xeon).", "rev-vdW-DF2 single point on a slab in VASP, with Bader's charges by critic2, 4 runs (72 atoms): 523 to 785 s each on 16 vCPUs (AMD EPYC, Intel Xeon).", "RPBE, BEEF-vdW and r²SCAN+rVV10 single points on a slab in VASP, 4 runs (72 atoms): 2,885 to 4,210 s each on 16 vCPUs (AMD EPYC, Intel Xeon).", "rev-vdW-DF2 test for spin in VASP, 4 runs (72 atoms): 2,854 to 9,619 s each on 16 vCPUs (AMD EPYC)."]}